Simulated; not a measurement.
{"formula": "TiO2", "space_group": "Pnma", "property": "Seebeck coefficient against doping and temperature", "of": {"carriers": "holes"}, "method": {"name": "Boltzmann equation at a constant relaxation time, on HSE06's bands with spin–orbit coupling, as our own script fitted them to its levels and r²SCAN's", "program": "The DFT code and BoltzTraP2 26.3.1", "known_error": "In our only tests with gaps over 1 eV in r²SCAN, on three oxides and TiCoSb, whose gaps reach 2.2 eV, it fell short of all 14 measured coefficients, typically by a third. Our checks add no k-points between the lines that a note describes, so a value can occasionally be off by several times what they show, above all where many bands cross near an edge, as in a supercell."}, "notes": ["Each mass is that of one parabolic band with as many holes and the same conductivity or Seebeck coefficient.", "The values without an axis are for grains of all orientations side by side.", "While one sign of carrier conducts, the coefficient depends on how the relaxation time changes with energy, and not on its length. The second set of values has scattering in proportion to the density of states, which in doped crystals missed measurements by more, nearly always falling short, and sometimes had the wrong sign.", "Doping only moves the Fermi level in the static crystal's bands, which is crude at 10²¹ per cm³. Phonon drag and polarons are left out, and whether the crystal can be so doped or so heated isn't calculated.", "The remaining notes are on the crystal's structure and ground state.", "A crystal with this formula and space group has been made, but this one began from another, predicted structure, and needn't have the same arrangement of atoms.", "In a wide-gap oxide of Ti, V, Nb, Ta, Mo or W, the gap in r²SCAN is typically 0 to 15% below the measured edge of absorption, by our tests."], "caution": "Some of these results are doubtful; see the notes after them.", "values": {"net_doping_per_cm3": [1e+18, 1e+19, 1e+20, 1e+21], "seebeck_coefficient_microvolt_per_K": {"300 K": [727, 529, 332, 152], "600 K": [813, 614, 416, 223], "900 K": [856, 658, 460, 263]}, "seebeck_coefficient_with_scattering_by_density_of_states_microvolt_per_K": {"300 K": [674, 476, 280, 108], "600 K": [766, 568, 371, 182], "900 K": [819, 621, 423, 229]}, "seebeck_coefficient_by_axis_microvolt_per_K": {"a": {"300 K": [757, 558, 362, 180], "600 K": [846, 648, 450, 255], "900 K": [885, 686, 488, 290]}, "b": {"300 K": [723, 525, 328, 145], "600 K": [802, 604, 406, 212], "900 K": [844, 645, 447, 251]}, "c": {"300 K": [720, 522, 326, 149], "600 K": [811, 612, 415, 223], "900 K": [858, 659, 461, 265]}}, "conductivity_over_relaxation_time_1e18_per_ohm_m_s": {"300 K": [0.009, 0.09, 0.89, 8.4], "600 K": [0.0077, 0.076, 0.76, 7.3], "900 K": [0.0067, 0.067, 0.66, 6.4]}, "conductivity_over_relaxation_time_by_axis_1e18_per_ohm_m_s": {"a": {"300 K": [0.0039, 0.039, 0.39, 4.1], "600 K": [0.0043, 0.043, 0.43, 4.4], "900 K": [0.0043, 0.043, 0.43, 4.4]}, "b": {"300 K": [0.016, 0.16, 1.6, 14], "600 K": [0.013, 0.13, 1.3, 12], "900 K": [0.01, 0.1, 1.0, 10]}, "c": {"300 K": [0.0072, 0.072, 0.71, 6.5], "600 K": [0.006, 0.059, 0.59, 5.7], "900 K": [0.0052, 0.052, 0.52, 5.0]}}, "fermi_level_below_the_valence_band_top_eV": {"300 K": [-0.16, -0.1, -0.03, 0.04], "600 K": [-0.37, -0.25, -0.13, 0.0], "900 K": [-0.6, -0.42, -0.24, -0.06]}, "conductivity_mass_in_electron_masses": {"300 K": [3.1, 3.1, 3.2, 3.4], "600 K": [3.7, 3.7, 3.7, 3.8], "900 K": [4.2, 4.2, 4.2, 4.4]}, "seebeck_mass_in_electron_masses": {"300 K": [6.1, 6.1, 6.1, 6.2], "600 K": [5.9, 5.9, 5.9, 5.9], "900 K": [5.5, 5.5, 5.5, 5.4]}, "highest_power_factor_over_relaxation_time_1e10_W_per_m_K2_s": {"300 K": 19, "600 K": 36, "900 K": 45}, "doping_at_that_power_factor_per_cm3": {"300 K": 1e+21, "600 K": 1e+21, "900 K": 1e+21}, "seebeck_coefficient_at_that_power_factor_microvolt_per_K": {"300 K": 152, "600 K": 223, "900 K": 263}, "gap_of_these_bands_eV": 4.77}, "structure": {"cell": {"a": 5.843, "b": 3.721, "c": 9.038}, "sites": [["Ti", "4c", -0.0081, 0.25, 0.1356], ["O", "4c", 0.2224, 0.25, 0.2753], ["O", "4c", 0.4646, 0.25, 0.5831]], "relaxed_in": "r²SCAN", "starting_structure": "a calculated one from the Materials Project"}, "ground_state": {"method": "r²SCAN", "program": "dft", "energy_above_hull_meV_per_atom": 67, "magnetic_order": "none"}, "notes_on_the_results": {"notes": ["The bands are r²SCAN's, corrected by a fit to HSE06's own levels at 42 k-points. Near the edges the fit misses a point that is left out of it by about 5 meV, on average.", "The bands have a gap of 4.77 eV, against a gap of 3.56 eV in r²SCAN with spin–orbit coupling.", "Within 0.3 eV of their top, the valence bands have maxima at a point near k = (0, 0.33, 0) (2 valleys), at the zone-boundary point k = (0, 0.5, 0.5) (one valley, 0.08 eV lower) and at Γ (one valley, 0.18 eV lower). Here k is in the reciprocal axes of the conventional cell. Valleys with a barrier of under 15 meV between them count as one. Where two bands cross, the interpolation can make the crossing look like a valley.", "The sums count the calculated bands' states within 1.2 eV of the band edges, with BoltzTraP2's limit on the Fermi function's argument (fd._FD_XMAX) set to 60. For the second set, our script finds the mean squared velocity at each energy in bins of 0.005 meV, on up to eight randomly shifted k-meshes.", "BoltzTraP2 interpolated the bands from 504 k-points that symmetry leaves distinct, and misses further points near the edges by about 1 meV. The crystal's lattice planes lie up to 9.0 Å apart, so each k-point near a band edge was put on a line of 12 across the zone, at right angles to those planes. As a check, the sums were repeated with lines of half as many, and with a Fourier series that is smoother from one line to the next, each time with other random shifts. That changes the given tables of Seebeck coefficients and conductivities by 4% or less, with a coefficient's size taken as at least 86 μV/K and at most 500.", "The highest power factor is sought among the dopings of 10¹⁷ to 10²¹ per cm³ that give the coefficient the carriers' own sign, and leave the Fermi level within 0.5 eV of the gap. At 300, 600 and 900 K it is still rising at one of those limits.", "The remaining notes are on the crystal's structure and ground state.", "The crystal lies 67 meV per atom above another structure of this formula, a measured one (COD 7206075) in space group I4_1/amd."]}, "run_times": {"this_property": ["r²SCAN+SOC single point with band energies, 5 runs (12 atoms, 48 k-points): from 10 s (bands at 6 k-points) to 24 s (bands at 97 k-points) on 16 vCPUs (Intel Xeon), summing to 93 s.", "Gaussian-process model of a hybrid's correction to the bands, 3 runs: 2 s each on 4 vCPUs (AMD EPYC), summing to 6 s.", "HSE06+SOC single point with band energies, 2 runs (12 atoms, 30 k-points, light settings): 77 s (bands at 12 k-points) and 2.4 min (bands at 18 k-points) on 16 vCPUs (Intel Xeon).", "r²SCAN+SOC single point with band energies, 3 runs (12 atoms, 48 k-points): from 16 s (bands at 101 k-points) to 74 s (bands at 100 k-points) on 16 vCPUs (Intel Xeon), summing to 2.5 min.", "BoltzTraP2, band interpolation and Boltzmann transport, 3 runs (12 atoms, 15 bands): from 21 s to 35 s (both of those: 504 irreducible k-points) on 4 vCPUs (AMD EPYC), summing to 78 s.", "BoltzTraP2, band interpolation and search for valleys (12 atoms, 15 bands, 208 irreducible k-points): 3 s on 4 vCPUs (AMD EPYC).", "Together these used 2.2 vCPU-hours."]}}